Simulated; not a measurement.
{"formula": "CoAuZn5", "space_group": "P4/mmm", "property": "Bader charges", "method": {"name": "r²SCAN, with Bader's analysis of the density", "program": "our DFT code", "known_error": "In our tests on over 100 crystals, our DFT code's and VASP's mean charges of an element differed by 0.01 e in the median, and by about 0.3 e at most, in perchlorates, where our DFT code's match a calculation with all the electrons."}, "notes": ["Sites are numbered by element in the order of the structure's list, and are given only where an element's atoms differ by 0.05 e or more.", "A Bader charge is not an oxidation state: in a salt it's usually smaller, and in an alloy it also counts how the atoms share the space.", "Our own script averages the atoms' charges, and gives any maximum of the density on a bond between two like atoms of a non-metal or metalloid to those atoms.", "Electrons between the atoms, as in an electride, count as an atom's unless the density has a maximum there.", "The values leave out spin–orbit coupling.", "The remaining notes are on the crystal's structure and ground state.", "r²SCAN puts the magnetic metals Cr, Fe and Co too low in energy beside many of their compounds, so one that has been made can seem unstable, most of all where that element is among its competing phases.", "r²SCAN can give a metal moments that are too large, or that the real one lacks, and can choose the wrong order."], "structure": {"cell": {"a": 3.644, "c": 7.758}, "sites": [["Co", "1a", 0, 0, 0], ["Au", "1d", 0.5, 0.5, 0.5], ["Zn", "1c", 0.5, 0.5, 0], ["Zn", "4i", 0, 0.5, 0.251]], "relaxed_in": "r²SCAN", "starting_structure": "a calculated one from the Alexandria database"}, "values": {"mean_charges_e": {"Co": -0.18, "Au": -0.72, "Zn": 0.18}, "charges_of_unlike_sites_e": {"Zn1": 0.07, "Zn2": 0.21}, "mean_basin_volumes_Å3": {"Co": 13.4, "Au": 23.7, "Zn": 13.2}}, "ground_state": {"method": "r²SCAN", "program": "our DFT code", "energy_above_hull_meV_per_atom": 79, "magnetic_order": "antiferromagnetic"}, "run_times": {"this_property": ["Our DFT code, r²SCAN single point with Bader charges (14 atoms, 484 k-points, spin-polarised): 48 s on 16 vCPUs (AMD EPYC)."]}}